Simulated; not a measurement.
{"material": "amorphous Al₀.₇Si₀.₃N₁.₁ on 4H-SiC", "family": "amorphous insulators on GaN and silicon carbide", "design": {"channel": "4H-SiC", "host": "Al", "guest": "Si", "share": 0.3, "nitrogen": 1}, "what": "band alignment of amorphous Al₀.₇Si₀.₃N₁.₁ on 4H-SiC(0001)", "method": "The line-up is the mean of 6 stacks in r²SCAN, and the insulator's edges are the median of 6 vibrating cells in dielectric-dependent PBE0. All were quenched with the learned potential PET-MAD. The channel's edges are HSE06's, with spin–orbit coupling. The code is our DFT code, but for the channel's lattice and spin–orbit shift and the permittivity, which are VASP's. The interfaces are abrupt, with no interlayer. A stack has a gap if r²SCAN gives it over 0.3 eV at its one k-point. The others are averaged in, and the barriers are unsound if they are the majority. VASP is version 6.6.1, in our patched build r9 for the channel, and our patched build r10 for the permittivity. Stacks and cells of the glass are tested by their structures, with limits of our own, and those that fail are left out of the means. A stack fails if no chain of bonds leads through its insulator, if it holds a molecule of N₂, or if it partly crystallised. A cell of the glass fails for either of the last two reasons, and also counts as partly crystallised if neighbouring cations' bond-order vectors q₆ overlap by over 0.5 on average. One with a bond between two anions is also run in r²SCAN on 2×2×2 k-points, and fails unless it has a gap of at least 0.5 eV there. Any that fail several tests are counted under only one. The method's own check against measurements was made without these tests. In 1 of the 6 cells of the glass that count, the conduction edge passes over a different number of empty levels in the snapshot than at rest, so its shift with the vibrations is partly a change of level. PET-MAD gives forces in two ways, as the gradient of its energy and by a quicker direct prediction, which needn't agree with it. The glass alone was quenched with the gradient. The stacks, and the glasses in the method's own check against measurements, were quenched with the direct forces. On average, the middles of the stacks' films are 98% as dense as the glass. The optical permittivity is from r²SCAN in VASP.", "check_against_measurements": {"summary": "Barriers for holes were compared with 18 photoemission values from three groups, mostly of simple oxides on GaN. A change of insulator within one group's values was 0.63 eV off, against 1.03 eV for predicting no change, but among the metal oxides alone it was hardly better than predicting no change. Barriers for electrons failed the same check (1.6 eV off, no better than no change), and oxynitrides, the interface's own dipole and the other properties are unchecked.", "properties": {"barrier for holes": {"bar": "missed, with an error in a change of 0.63 eV, where 0.5 was allowed and predicting no change gives 1.03", "least_change_taken_as_resolved": "0.65 eV"}}, "failed": {"barrier for electrons": "an error in a change of 1.63 eV, against a bar of 0.50 and 1.60 for predicting no change"}}, "known_limit": "Against 12 measured cases on GaN and SiC, ten of this method's conduction edges were within about 0.8 eV, as often high as low. MgO's was about 3 eV too low, and that of an oxide of Al and Ti 1.5 eV too high. So a change in the barrier for electrons between insulators was no better than predicting none.", "caveats": ["By our own rule, a cell is partly crystallised if its cations' strongest Bragg peak is over half a perfect crystal's. Glassy ones have 0.15 to 0.4 of it, and some lie between.", "The hybrid's gaps of these glasses can miss those of real films by about 2 eV either way. Silica's is 9.9 eV against a measured 8.9 (Afanas'ev and Stesmans, 2000), and MgO's barriers on GaN are 2.3 eV for holes and 0.1 for electrons, against a measured 1.2 and 2.8 (Supardan and colleagues, 2019)."], "percent_of_stacks_with_a_gap": 83.333, "channel_gap_ev": 3.137, "values": {"electron_barrier_ev": 0.946, "hole_barrier_ev": 0.107, "insulator_gap_ev": 4.19, "density_g_cm3": 2.95, "optical_permittivity": 4.165}, "standard_errors_of_sampling": {"electron_barrier_ev": 0.17, "hole_barrier_ev": 0.153, "insulator_gap_ev": 0.07, "density_g_cm3": 0.029, "optical_permittivity": 0.033}, "tests_of_the_structures": {"stacks": {"calculated": 10, "passed": 6, "partly_crystallised": 4}, "cells_of_the_glass": {"calculated": 6, "passed": 6}}, "definitions": "The barrier for holes is the channel's valence edge less the insulator's, and that for electrons is the insulator's conduction edge less the channel's. By our own rule, the glass's valence edge passes over one filled level for every 20 anions, which in oxides usually puts it 0.2 to 0.7 eV under the highest, and with nitrogen can put it further. Its conduction edge passes over up to as many empty levels that are spread over fewer than ten atoms.", "run_times": ["r²SCAN and HSE06 on the channel's crystal in our DFT code (8 atoms): 8 s on 16 vCPUs (Intel Xeon).", "melt and quench of the insulator on the channel with PET-MAD, 10 runs (302 atoms): 740 to 1,794 s each on 16 vCPUs (AMD EPYC, Intel Xeon).", "r²SCAN relaxation of the stack in our DFT code, 10 runs (398 atoms): 158 to 605 s each on 16 vCPUs (AMD EPYC, Intel Xeon).", "melt, quench and vibrations of the glass with PET-MAD, on its energy's gradient, 6 runs (147 atoms): 5,078 to 6,105 s each on 4 vCPUs (AMD EPYC).", "r²SCAN relaxation of the glass in our DFT code, 6 runs (147 atoms): 90 to 313 s each on 16 vCPUs (AMD EPYC, Intel Xeon).", "levels of the glass in our DFT code, once with HSE06 and twice with dielectric-dependent PBE0, 6 runs (147 atoms): 158 to 411 s each on 16 vCPUs (AMD EPYC, Intel Xeon)."]}